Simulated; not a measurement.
{"step": "CH3O* → HCHO* + H*", "face": "CoSi(100)", "about": "Part of a network of reactions for the thermal atomic layer deposition of CoSi on itself. The slab was cut from the crystal at rev-vdW-DF2's lattice (a = 4.419 Å), and is 7.5 Å thick, with its lowest 50% of atoms held and Co and Si outermost. In rev-vdW-DF2 it had the lowest surface energy, by only 1 to 3%, of 29 endings of 6 low-index faces that aren't polar, each in its smallest cell, at chemical potentials midway between those of the film's equilibria with its two neighbouring solids. In rev-vdW-DF2's tests of this slab with Cl, CO and an adatom, a finer k-mesh than the energies' moved an energy of adsorption by up to 0.008 eV (0.5%), a wider cell (where the site was the same) by 0.005 eV (0.3%), and more held layers by 0.01 eV (0.7%), where the percentages are of those energies' mean size. The clean slab has no moment in rev-vdW-DF2, but r²SCAN+rVV10 has a magnetic state that is 20 meV an atom lower, which isn't used.", "method": "Plane-wave PAW DFT in our DFT code. rev-vdW-DF2 made the structures and vibrations, from starts that learned potentials proposed, and r²SCAN+rVV10, optB88-vdW and RPBE are single points on those structures. optB88-vdW is close kin to rev-vdW-DF2, so their agreement shows little, and RPBE has no dispersion, so it binds large fragments too weakly. A star marks what is adsorbed. Each fragment is alone in its cell on a clean face, where a film that grows is crowded and rough. Energies are electronic, with no zero-point energy unless they say so. The slab is Co48Si48, with its lowest 48 atoms held, in a cell of 1.17 nm² by 25 Å, with a dipole correction. Its k-mesh is 2×2 shifted for structures and 3×3 for energies, which are extrapolated from a Gaussian smearing of 0.2 eV. Each energy had a search for lower electronic states. rev-vdW-DF2's also tested for a magnet, and the other methods have spin only where it found one. Wavenumbers are with the slab held still, so by the reduced mass the stretch of a bond to one of its atoms is too low, by up to about half where that atom is much the lighter. Reactants and products are each at their lowest found, and apart, from runs that aren't among those timed here. Atoms count as bonded within 1.22 times the sum of their covalent radii plus 0.1 Å, and hollows of different stacking aren't told apart.", "search": "The learned potential PET-MAD began 18 scans and 40 guesses with the bonds half made, and refined the lowest, which it also tried at 24 other places. Another learned potential climbed from 32 copies of the lowest tops. DFT tried 4 of the lowest paths, and a lower one may exist. Moves between sites and conformers are taken to be faster than the step. One calculator jumped between all these structures, which is the likely cause of any warning on its trajectory's energy.", "known_errors": ["Against 15 barriers of small molecules on Ru, Rh, Ir and NiAl, derived from measurements (three are those of functionals that match molecular beams, one of them RPBE), the mean absolute error was 0.41 eV (46% of the mean size) in rev-vdW-DF2, 0.50 (55%) in r²SCAN+rVV10, 0.35 (39%) in optB88-vdW and 0.16 (18%) in RPBE. On average rev-vdW-DF2 put the 7 from the gas 0.56 eV (77%) too low, the 5 splittings on the surface 0.29 eV (31%) too low and the 3 recombinations 0.28 eV (22%) too high. In rev-vdW-DF2, 29 differences between them of over 0.2 eV (0.87 on average) were 58% off, and 86% had the right sign. So rev-vdW-DF2 missed our pass mark (0.2 eV and 25%, with differences under 50% off and 85% right in sign). RPBE met it. Trends between faces are barely tested. No measured case had a halogen, a precursor or a large ligand, or was on Mo or a silicide.", "A random 162 steps were searched again on PET-MAD alone, about three times as hard and from another seed. In rev-vdW-DF2 its top was over 0.1 eV lower (about 14% of a typical barrier) in 24, and that much higher in 11. Only 10 of the lower ones were converged saddles that lead to the products, and those were at most 0.5 eV lower.", "As a test of the program alone, VASP made r²SCAN+rVV10 single points on the same structures for 1099 steps of smaller fragments without spin. Its barriers differed from our DFT code's by a mean 0.004 eV (0.6% of their mean size), and by at most 0.03."], "outcome": "The top is a saddle that was converged on DFT's forces, with a negative curvature along its mode. DFT relaxations from its two sides gave the structures before and after it. Those could stop at 0.05 eV/Å, so either may be a shelf and no true minimum.", "top_above_the_reactants_eV": {"rev-vdW-DF2": 0.73, "r²SCAN+rVV10": 0.72, "optB88-vdW": 0.81, "RPBE": 0.8, "range": "0.09 eV, 12% of their mean size (0.09 eV without RPBE)"}, "reaction_energy_eV": {"rev-vdW-DF2": 0.52, "r²SCAN+rVV10": 0.5, "optB88-vdW": 0.59, "RPBE": 0.66, "range": "0.16 eV, 28% of their mean size (0.09 eV without RPBE)", "signs": "agree"}, "rates": {"about": "By transition-state theory, at kT/h over the highest in free energy of the top and the two sides, with no tunnelling, diffusion or count of equivalent paths. Where two fragments meet, a constant is per site, and is to be multiplied by both coverages. The adsorbate's atoms vibrate harmonically on a rigid slab, with imaginary modes and those under 50 cm⁻¹ raised to that, which understates the entropy of what is loosely bound.", "°C": [200, 300, 400], "forward": {"rev-vdW-DF2_zero_point_change_to_the_top_eV": -0.15, "rev-vdW-DF2_prefactor_over_the_top_at_300_°C_per_s": "2.2e+12", "log10_rate_constant_per_s": {"rev-vdW-DF2": [6.2, 7.3, 8.1], "r²SCAN+rVV10": [6.3, 7.4, 8.1], "optB88-vdW": [5.3, 6.5, 7.4], "RPBE": [5.4, 6.6, 7.5], "range": [1.0, 0.9, 0.7], "range_without_RPBE": [1.0, 0.9, 0.7]}}, "backward": {"rev-vdW-DF2_zero_point_change_to_the_top_eV": 0.03, "rev-vdW-DF2_prefactor_over_the_top_at_300_°C_per_s": "7.8e+12", "log10_rate_constant_per_s": {"rev-vdW-DF2": [10.4, 10.9, 11.2], "r²SCAN+rVV10": [10.3, 10.8, 11.1], "optB88-vdW": [10.3, 10.7, 11.1], "RPBE": [11.1, 11.4, 11.7], "range": [0.8, 0.7, 0.6], "range_without_RPBE": [0.1, 0.2, 0.1]}}}, "in_rev-vdW-DF2": {"apart": {"CH3O*": "O to 1 Co and 1 Si", "HCHO*": "C to 1 Co; O to 1 Si", "H*": "H to 1 Co and 1 Si"}, "along_the_path": {"before": {"eV_against_the_top_on_the_structures_mesh": -0.7, "parting_C1–H2_Å": 1.1, "bonded": "O to 1 Co and 1 Si"}, "top": {"eV_against_the_top_on_the_structures_mesh": 0.0, "parting_C1–H2_Å": 1.65, "bonded": "C to 1 Co; H to 1 Co; O to 1 Si"}, "after": {"eV_against_the_top_on_the_structures_mesh": -0.16, "parting_C1–H2_Å": 2.19, "bonded": "C to 1 Co and 1 Si; H to 1 Co and 1 Si; O to 1 Si"}}, "at_the_top": {"bonds_to_the_slab_Å": {"C1–Co(s)": [2.08], "H2–Co(s)": [1.51], "O5–Si(s)": [1.7]}, "own_bonds_Å": {"C1–H3": 1.1, "C1–H4": 1.1, "C1–O5": 1.42}, "bader_charge_e": -0.96, "bader_charges_e": {"C1": 0.33, "H2": -0.09, "H3": 0.04, "H4": 0.04, "O5": -1.28}, "work_function_eV": {"clean": 4.79, "with_it": 4.75}, "d_band_centre_of_the_bonded_atoms_when_clean_eV": -1.05, "largest_move_of_a_slab_atom_Å": 0.18, "wavenumbers_cm-1": "745i 125 212 226 418 484 603 742 932 1126 1233 1410 1932 2924 2977", "structure_Å": "C1 0.00 0.00 1.99; H2 0.72 -1.33 1.33; H3 0.67 0.86 2.16; H4 0.04 -0.67 2.86; O5 -1.36 0.39 1.80; Co(s) 0.70 -0.48 0.08; Si(s) -1.48 0.62 0.12"}}, "doubts": ["Some of these results are doubtful; see the notes after them."], "notes_on_the_results": {"doubts": ["CH3O* has a moment, but r²SCAN+rVV10 would make the whole slab a magnet. So that method ran without spin, and its energy includes rev-vdW-DF2's change with spin, of -0.00 eV."]}, "run_times": ["a search for a fragment's poses with the learned potential PET-MAD (101 atoms): 339 s on 16 vCPUs (AMD EPYC).", "a search for a step's saddles with the learned potential PET-MAD (101 atoms): 1,108 s on 16 vCPUs (AMD EPYC).", "rev-vdW-DF2 search for a saddle and its ends in our DFT code, with the learned potential PET-MAD choosing the steps, 2 runs (101 atoms): 760 to 1,051 s each on 16 vCPUs (AMD EPYC).", "rev-vdW-DF2 relaxation of a slab in our DFT code (96 atoms): 26 s on 16 vCPUs (AMD EPYC).", "rev-vdW-DF2 single point on a slab in our DFT code, with a search for lower electronic states, 3 runs (96 to 101 atoms): 18 to 580 s each on 16 vCPUs (AMD EPYC).", "r²SCAN+rVV10 single point on a slab in our DFT code, with a search for lower electronic states, 2 runs (96 to 101 atoms): 173 to 242 s each on 16 vCPUs (AMD EPYC).", "optB88-vdW single point on a slab in our DFT code, with a search for lower electronic states, 2 runs (96 to 101 atoms): 42 to 111 s each on 16 vCPUs (AMD EPYC, Intel Xeon).", "RPBE single point on a slab in our DFT code, with a search for lower electronic states, 2 runs (96 to 101 atoms): 36 to 70 s each on 16 vCPUs (AMD EPYC).", "searches for saddles and their ends with a learned potential, and not DFT (101 atoms): 14 s on one shared H100.", "rev-vdW-DF2 force constants of an adsorbate by finite differences in our DFT code (101 atoms): 462 s on 16 vCPUs (AMD EPYC)."]}